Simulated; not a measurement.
{"formula": "Mg6IrZn", "space_group": "I4/mmm", "property": "plasma frequency and Fermi velocity", "method": {"name": "r²SCAN", "program": "The DFT code and BoltzTraP2 26.3.1", "known_error": "In our tests on 28 metals, its plasma frequencies missed the measured ones by 13% in the median and were mostly too high, most of all in the magnets Fe and FeSn, at 1.7 and 2.6 times the measured."}, "notes": ["BoltzTraP2 interpolated the bands from 338 irreducible k-points. The sums over the Fermi surface are at 300 K, without spin–orbit coupling. The plasma frequency is Drude's, unscreened. All electrons are taken to have one mean free path λ, which isn't calculated. Correlations that make electrons heavier are left out."], "structure": {"cell": {"a": 4.526, "c": 14.634}, "sites": [["Mg", "4e", 0, 0, 0.2438], ["Mg", "8g", 0, 0.5, 0.1039], ["Ir", "2a", 0, 0, 0], ["Zn", "2b", 0, 0, 0.5]], "relaxed_in": "r²SCAN", "starting_structure": "a calculated one from the Alexandria database"}, "values": {"plasma_frequency_eV": 5.94, "rms_fermi_velocity_1e5_m_per_s": 9.42, "resistivity_times_mean_free_path_1e-16_ohm_m2": 13.6, "lowest_plasma_frequency_eV": 4.33, "highest_plasma_frequency_eV": 6.59, "resistivity_times_mean_free_path_along_best_axis_1e-16_ohm_m2": 11.2, "resistivity_times_mean_free_path_along_worst_axis_1e-16_ohm_m2": 23.9}, "ground_state": {"method": "r²SCAN", "program": "dft", "energy_above_hull_meV_per_atom": 78, "magnetic_order": "none"}, "notes_on_the_results": {"notes": ["The plasma frequency is 6.59 eV in the ab plane and 4.33 along c, with a root mean square of 5.94. On their own k-mesh, these sums have 0.28 states per eV and atom at the Fermi level.", "The resistivity times λ is 11.2 × 10⁻¹⁶ Ω m² in the ab plane and 23.9 along c, with a harmonic mean of 13.6."]}, "run_times": {"this_property": ["r²SCAN single point with band energies, 2 runs (8 atoms, 288 k-points): 23 s (bands at 60 k-points) and 26 s (bands at 153 k-points) on 4 vCPUs (Intel Xeon).", "r²SCAN single point with band energies, 3 runs (8 atoms, 288 k-points): from 6 s (bands at 338 k-points) to 9 s (bands at 320 k-points) on 16 vCPUs (AMD EPYC), summing to 23 s.", "BoltzTraP2, band interpolation and Boltzmann transport, 3 runs (8 atoms, 5 bands): from 10 s (60 irreducible k-points) to 16 s (338 irreducible k-points) on 4 vCPUs (Intel Xeon), summing to 37 s.", "Together these used 12 vCPU-minutes."]}}